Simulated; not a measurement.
{"molecule": "Rh(EtCp)", "what": "The cross section and rate for the ionisation of (ethylcyclopentadienyl)rhodium by electrons, with its polarisability, in the gas", "formula": "C7H9Rh", "ligands": {"EtCp": "ethylcyclopentadienyl"}, "about": "Each species is calculated as one molecule in vacuum, in its lowest form found. Molecules are chosen to fill series, and some have never been made.", "series": ["The ions of M(EtCp), in the gas", "The ions of RhX, in the gas", "The ions of Rh(EtCp)(C2H4)ₙ, in the gas", "The ions of Rh(EtCp)(CO)ₙ, in the gas"], "method": {"structure": "The lowest form found of the neutral, a triplet, from starts that the learned potential OrbMol-v2 proposed. It was relaxed in ωB97X-D3(BJ), in PySCF.", "cross_section": "The binary-encounter-Bethe (BEB) model of Kim and Rudd (Phys. Rev. A 50, 3954), a formula with no fitted constant, on the binding and kinetic energies of Hartree–Fock orbitals from PySCF 2.15.1. Those are in def2-TZVP. The level with the largest share (85%) of the orbital that ωB97X-D3(BJ)'s ion lacks is moved to ωB97M-V's vertical ionisation energy, as is any that lies above that, and the others keep Hartree–Fock's energies, which are often too deep. The rates depend strongly on those levels, so they're rougher than the peak. It's the total over all the ions that a collision gives, but leaves out excitation followed by autoionisation. Orbitals of like energies are listed together. Atoms beyond Ne have that basis uncontracted, and SBKJC core potentials, after Huo and Kim (Chem. Phys. Lett. 319, 576). Ionisation from those cores is left out.", "on_G₀W₀'s_levels": "The same sum, on ωB97X-D3(BJ)'s orbitals in that basis, with their binding energies from PySCF's G₀W₀ (density-fitted, by analytic continuation), and with no level moved. Each estimates a band of the photoelectron spectrum, without spin–orbit coupling, though beyond about 20 eV a real band often breaks up into satellites. Levels that DFT puts deeper than 40 eV only keep DFT's energies, and are marked so. A level's make-up is Löwdin's, in the free atoms' orbitals. Each spin has levels of its own, which only roughly stand for the ion's multiplets.", "dipole_and_polarisability": "ωB97M-V without its VV10 term, in PySCF, with all electrons in x2c-TZVPPall and diffuse functions. The polarisability is the electronic part alone, from the dipole in small static fields."}, "checks_against_measurements": ["On 1 measured peak cross section of a transition metal's compound, BEB on Hartree–Fock's levels is off by 0.30 Å² (2.0%), but that is too few to judge. BEB on G₀W₀'s levels is off by 9.7%.", "The rates, and the cross sections away from the peak, aren't checked.", "On 23 measured first photoelectron bands of transition metals' compounds (mostly closed shells), G₀W₀ is off by a mean of 0.25 eV (2.6%) and at most 0.7 eV, which passes the limit of 5% that was set beforehand. Their deeper levels aren't checked.", "On 16 measured polarisabilities (of hydrides, halides, three metallocenes and OsO4), ωB97M-V is off by a mean of 0.31 Å³ (3.6%), which passes the limit of 6% that was set beforehand, as do its trends. It had no case like this one, so this counts as unchecked."], "doubts": ["Some of these results are doubtful; see the notes after them."], "vertical_ionisation_energy_eV": {"ωB97M-V": 6.46, "PBE0-D3(BJ)": 6.44, "r²SCAN-D4": 6.36, "B2GP-PLYP-D3(BJ)": 6.52, "CCSD(T)": 6.37}, "Hartree–Fock_orbitals_[binding_eV,kinetic_eV,electrons]": [[6.9, 38.3, 1, "moved to the ionisation energy"], [7.0, 37.4, 1], [8.6, 33.8, 1], [8.8, 32.7, 1], [9.5, 69.8, 2], [10.4, 69.3, 1], [10.9, 72.8, 2], [11.2, 68.7, 1], [12.4, 57.2, 2], [12.7, 33.4, 1], [12.9, 37.6, 2], [13.2, 32.4, 1], [13.2, 36.5, 1], [13.5, 38.5, 1], [14.0, 35.2, 2], [14.1, 30.2, 2], [14.5, 33.1, 2], [14.9, 37.9, 2], [15.6, 30.0, 2], [16.4, 24.7, 2], [18.2, 30.5, 2], [19.2, 32.6, 2], [19.8, 34.8, 2], [22.7, 36.1, 2], [25.5, 40.4, 4], [28.2, 36.1, 2], [31.4, 38.1, 2], [61.1, 64.8, 3], [64.7, 64.8, 2], [66.2, 64.6, 1], [98.8, 43.1, 1], [102.1, 42.9, 1], [305.2, 435.9, 14]], "BEB_cross_section_Å²": {"8 eV": 0.39, "10 eV": 1.27, "12 eV": 2.45, "15 eV": 4.76, "20 eV": 9.41, "30 eV": 16.1, "50 eV": 21.5, "70 eV": 22.6, "100 eV": 22.0, "200 eV": 17.5, "500 eV": 10.4, "1000 eV": 6.3}, "its_peak": {"eV": 74, "Å²": 22.6}, "BEB_rate_coefficient_for_Maxwellian_electrons_m³_per_s": {"kT = 2 eV": {"value": 1.5e-15, "with_the_methods'_highest_and_lowest_ionisation_energies": [1.5e-15, 1.6e-15]}, "kT = 3 eV": {"value": 8.1e-15, "with_the_methods'_highest_and_lowest_ionisation_energies": [8e-15, 8.2e-15]}, "kT = 5 eV": {"value": 3.9e-14, "with_the_methods'_highest_and_lowest_ionisation_energies": [3.9e-14, 3.9e-14]}, "kT = 10 eV": {"value": 1.7e-13, "with_the_methods'_highest_and_lowest_ionisation_energies": [1.7e-13, 1.7e-13]}}, "on_G₀W₀'s_levels": {"G₀W₀_levels_[binding_eV,kinetic_eV,electrons,make-up]": [[6.5, 49.1, 2, "64% C 2p, 32% Rh 4d"], [7.3, 68.9, 2, "94% Rh 4d"], [7.9, 68.8, 1, "91% Rh 4d"], [8.2, 70.4, 2, "94% Rh 4d"], [8.5, 70.3, 1, "91% Rh 4d"], [8.8, 40.0, 1, "71% C 2p, 24% Rh 4d"], [9.0, 38.2, 1, "75% C 2p, 23% Rh 4d"], [10.1, 55.0, 2, "53% Rh 4d, 42% C 2p"], [12.0, 34.8, 3, "67% C 2p, 30% H 1s"], [12.3, 34.3, 2, "73% C 2p, 22% H 1s"], [12.5, 33.8, 1, "74% C 2p"], [13.0, 30.6, 1, "76% C 2p"], [13.0, 34.5, 3, "74% C 2p"], [13.5, 33.6, 4, "72% C 2p, 20% H 1s"], [14.4, 30.4, 2, "70% C 2p, 24% H 1s"], [15.3, 25.3, 2, "66% C 2p, 28% H 1s"], [16.5, 31.9, 2, "62% C 2p, 21% H 1s"], [17.4, 32.0, 2, "52% C 2p, 26% H 1s"], [17.7, 35.6, 2, "51% C 2p, 24% C 2s"], [20.2, 36.9, 2, "38% C 2s, 31% C 2p"], [22.0, 41.3, 4, "54% C 2s, 29% C 2p"], [24.5, 36.9, 2, "59% C 2s, 20% H 1s"], [26.5, 38.8, 2, "65% C 2s, 23% C 2p"], [54.4, 65.1, 3, "99% Rh 4p", "DFT's"], [55.9, 65.1, 3, "99% Rh 4p", "DFT's"], [88.4, 43.7, 2, "98% Rh 4s", "DFT's"], [279.5, 435.5, 14, "99% C 1s", "DFT's"]], "BEB_cross_section_Å²": {"8 eV": 0.521, "10 eV": 1.99, "12 eV": 3.69, "15 eV": 6.99, "20 eV": 12.6, "30 eV": 20.2, "50 eV": 26.0, "70 eV": 27.0, "100 eV": 26.0, "200 eV": 20.5, "500 eV": 12.0, "1000 eV": 7.28}, "its_peak": {"eV": 70, "Å²": 27.0}, "BEB_rate_coefficient_for_Maxwellian_electrons_m³_per_s": {"kT = 2 eV": 2.3e-15, "kT = 3 eV": 1.2e-14, "kT = 5 eV": 5.4e-14, "kT = 10 eV": 2.2e-13}, "agreement": "Its first level, at 6.44 eV, is 1% below ωB97M-V's vertical ionisation energy without its spin–orbit shift. Its peak is 19% above that on Hartree–Fock's levels, and its rate at kT = 3 eV is 44% above theirs."}, "in_ωB97M-V": {"dipole_moment_D": 1.47, "mean_polarisability_Å³": 16.5}, "atoms_in_ωB97X-D3(BJ)_Å": "Rh 0.000 0.000 0.000; C -0.720 1.089 -1.827; C -1.791 1.045 -0.873; C -3.156 0.443 -1.080; C -3.132 -0.956 -1.697; C -1.356 1.768 0.287; C -0.031 2.255 0.050; C 0.362 1.835 -1.259; H -0.743 0.669 -2.833; H -3.749 1.117 -1.724; H -3.677 0.412 -0.109; H -2.577 -1.656 -1.050; H -2.639 -0.953 -2.682; H -4.152 -1.349 -1.835; H -1.959 1.951 1.177; H 0.558 2.870 0.730; H 1.304 2.073 -1.752", "notes_on_the_results": {"doubts": ["In the reference determinant of B2GP-PLYP-D3(BJ), Rh(EtCp)⁺ at the neutral's structure is a mixture of spins (⟨S²⟩ is 1.08, against 0.75 for a pure doublet), which makes B2GP-PLYP-D3(BJ) less sure."]}, "run_times": ["ωB97X-D3(BJ) relaxations of a neutral species, with its vibrations, and its single points in four functionals and with spin–orbit coupling, and its ions at that structure, its Hartree–Fock orbitals and its dipole in small fields, in PySCF (17 atoms): 2,021 s on 8 vCPUs (AMD EPYC).", "ωB97X-D3(BJ) single points of a neutral and its cation, with the neutral's Hartree–Fock orbitals and G0W0 levels, in PySCF (17 atoms): 171 s on 8 vCPUs (AMD EPYC)."]}